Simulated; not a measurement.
{"formula": "CuCoCrO4", "space_group": "P4_122", "property": "lattice thermal conductivity", "of": {"temperature_K": 600}, "method": {"name": "the phonons' Boltzmann equation with three-phonon, four-phonon and isotope scattering but none by spins, and wave-like tunnelling between branches, on forces from r²SCAN+U", "program": "The DFT code, phono3py 4.13 and FourPhonon 1.3, with our own scripts for the force constants", "known_error": "In our test of r²SCAN near 300 K on 7 crystals with such strongly damped phonons, it was typically a factor of 1.4 from the measured value, and mostly too low. None of those was a metal or a magnet, or held hydrogen."}, "notes": ["The crystal is taken as perfectly ordered, and any mixing of its elements on one kind of site, as in a solid solution, would usually lower the conductivity, and greatly if their masses differ widely.", "The conductivity is a mean over directions, for the perfect lattice as it is at 0 K, whether or not that survives to this temperature.", "The force constants were fitted to the forces in 50 randomly displaced supercells, without the long-range forces of Born charges, for which the crystal's gap in r²SCAN+U is too narrow.", "The forces are those of the ferrimagnetic state that was calculated, at 0 K. Heat that the spins carry is left out, and so is their scattering of phonons. That scattering would lower the lattice's part, above all where the spins are disordered. In our test at 300 K, MnF₂, MnO and MnTe, and NiO and Fe₂O₃ with a U, came out at 0.7 to 1.4 times their measured conductivities, but Cr₂O₃ at 3.4 times.", "The strongest bonds set the cubic forces' share, which says little of a loosely held atom.", "The carriers' medians are weighted by the heat that each mode carries, and that of the free path needn't be the product of the other two. These medians follow whichever modes still carry the heat, so more scattering can raise them.", "Branches are counted from the lowest at each wavevector.", "The phonons' mesh has 245 wavevectors, and a listed mode's share of the heat is that of all its equivalent wavevectors together. The modes nearest Γ also stand for the longer waves that the mesh misses, so their shares, and those of the lowest frequencies, depend on the mesh. The four-phonon rates are sampled at random, so the lifetime and share of a mode that is scattered mostly that way can be far off.", "Tunnelling between branches is in the conductivity, and is left out of the shares of the heat and of the medians.", "The heat capacity and the diffusivity too are the vibrations' alone.", "Wavevectors q are in the reciprocal axes of the conventional cell.", "The remaining notes are on the crystal's structure and ground state.", "r²SCAN binds monovalent Cu in oxides too weakly against divalent Cu and the metal, by about 0.1 eV for each Cu atom in our test against measurement. So it makes Cu₂O unstable against CuO and Cu, though the real one is stable.", "r²SCAN+U can choose the wrong magnetic order, or give one to a crystal that really has none."], "caution": "Some of these results are doubtful; see the notes after them.", "values": {"conductivity_W_per_m_K": 3.6, "conductivity_by_axis_W_per_m_K": {"a": 3.6, "b": 3.6, "c": 3.4}, "isotopically_pure_conductivity_W_per_m_K": 3.6, "conductivity_in_100_nm_grains_W_per_m_K": 2.7, "conductivity_by_axis_within_one_100_nm_grain_W_per_m_K": {"a": 2.8, "b": 2.8, "c": 2.5}, "frequency_below_which_heat_is_carried_in_100_nm_grains_cm-1": {"50%": 126, "90%": 325}, "percent_of_heat_by_the_lowest_three_branches_in_100_nm_grains": 40, "lattice_thermal_diffusivity_mm2_per_s": 0.91, "isochoric_heat_capacity_MJ_per_m3_K": 3.92, "heat_carriers": {"median_free_path_nm": 16, "median_speed_km_per_s": 3.7, "median_lifetime_ps": 4.1, "percent_of_heat_capacity_that_carries_half_the_heat": 0.33}, "frequency_below_which_heat_is_carried_cm-1": {"50%": 63, "90%": 302}, "percent_of_heat_by_frequency_cm-1": {"0 to 50": 44, "50 to 100": 14, "100 to 150": 17, "150 to 200": 4, "200 to 250": 7, "250 to 300": 4, "300 to 350": 4, "350 to 400": 2, "over 400": 4}, "percent_of_heat_by_branch": {"1": 12, "2": 38, "3": 7, "4": 0, "5": 5, "6": 2, "7 to 84": 36}, "modes_that_carry_the_most_heat": [{"branch": 2, "at": "q = (1/7, 0, 0)", "equivalent_wavevectors": 4, "frequency_cm-1": 32, "speed_km_per_s": 3.9, "lifetime_ps": 64, "percent_of_heat": 15.4}, {"branch": 2, "at": "q = (1/7, 0, 1/5)", "equivalent_wavevectors": 8, "frequency_cm-1": 45, "speed_km_per_s": 3.7, "lifetime_ps": 24, "percent_of_heat": 9.6}, {"branch": 1, "at": "q = (0, 0, 1/5)", "equivalent_wavevectors": 2, "frequency_cm-1": 32, "speed_km_per_s": 3.8, "lifetime_ps": 39, "percent_of_heat": 4.9}, {"branch": 2, "at": "q = (0, 0, 1/5)", "equivalent_wavevectors": 2, "frequency_cm-1": 34, "speed_km_per_s": 3.7, "lifetime_ps": 38, "percent_of_heat": 4.8}, {"branch": 3, "at": "q = (1/7, 0, 0)", "equivalent_wavevectors": 4, "frequency_cm-1": 59, "speed_km_per_s": 6.4, "lifetime_ps": 4.1, "percent_of_heat": 2.7}, {"branch": 1, "at": "q = (1/7, 0, 0)", "equivalent_wavevectors": 4, "frequency_cm-1": 30, "speed_km_per_s": 3.7, "lifetime_ps": 12, "percent_of_heat": 2.5}, {"branch": 3, "at": "q = (0, 0, 1/5)", "equivalent_wavevectors": 2, "frequency_cm-1": 50, "speed_km_per_s": 5.2, "lifetime_ps": 9.1, "percent_of_heat": 2.2}, {"branch": 2, "at": "q = (2/7, 0, 0)", "equivalent_wavevectors": 4, "frequency_cm-1": 63, "speed_km_per_s": 4.0, "lifetime_ps": 11, "percent_of_heat": 2.0}], "heat_capacity_weighted_anharmonic_linewidth_percent_of_frequency": 4.7, "cubic_forces_at_classical_thermal_displacements_percent_of_harmonic": 20, "four_phonon_percent_of_heat_carrying_phonons_scattering": 16, "tunnelling_percent_of_conductivity": 22}, "structure": {"cell": {"a": 5.944, "c": 7.651}, "sites": [["Cu", "4c", 0.2475, 0.2475, 0.375], ["Co", "4a", 0, 0.2453, 0], ["Cr", "4b", 0.5, 0.2431, 0], ["O", "8d", 0.034, 0.2432, 0.751], ["O", "8d", 0.2447, 0.4589, 0.0054]], "relaxed_in": "r²SCAN+U (U = 2.3 eV on Co and 1 eV on Cr)", "starting_structure": "a calculated one from the Open Quantum Materials Database"}, "ground_state": {"method": "r²SCAN+U", "program": "dft", "energy_above_hull_meV_per_atom": 39, "magnetic_order": "ferrimagnetic", "kind_of_order_is_decided_in_this_method": false}, "notes_on_the_results": {"notes": ["The conductivity would be 20% higher without four-phonon scattering, and unchanged in the relaxation-time approximation.", "Our own correction for the longest sound waves, which phono3py's mesh samples poorly, gives 15% of the conductivity.", "The grains' walls are taken to scatter every phonon. The conductivity in grains includes 0.78 W/(m K) of tunnelling, which was calculated again with the walls' scattering added to the modes' widths. The values by axis within one grain include tunnelling.", "Tunnelling isn't calculated again for the mean values without four-phonon scattering and with one isotope of each element, but is held at 0.78 W/(m K).", "By the fitted force constants, the lowest optical mode at Γ is 86 cm⁻¹, moving the atoms mostly along c, with 70% of its kinetic energy on Cu and 13% on O; and the lowest mode of the waves that double the cell, at M, is 66 cm⁻¹, moving the atoms mostly along c, with 88% of its kinetic energy on Cu. A mode can be low because its atoms are heavy, so these shares needn't show which atom is held most loosely.", "At 600 K its phonons are strongly damped. Heat then also shifts their frequencies, which is left out, and can change the value by a third or more.", "A separate calculation of its harmonic spectrum, by frozen waves, found no imaginary mode at its own wavevectors.", "The remaining notes are on the crystal's structure and ground state.", "One compound that might be among its lowest competing phases, Cu₅Co₁₉O₃₂ (structure by analogy, space group R3m, with 56 atoms in its primitive cell), went uncalculated, so the energy above the hull may be too low.", "The magnetic order is undecided, since the states that were compared may fill their orbitals differently.", "The crystal has moments on Cu, which has no U, and in our tests on such compounds so narrow a gap in r²SCAN+U was typically a seventh of HSE06's."]}, "run_times": {"this_property": ["Drawing of randomly displaced supercells: 4 s on 4 vCPUs (AMD EPYC).", "r²SCAN+U single point, 51 runs (spin-polarised): from 6.2 min (84 atoms, 3×3×3 k-mesh) to 36 min (140 atoms, 24 k-points) on 16 vCPUs, summing to 14 h.", "r²SCAN+U single point, 3 runs (140 atoms, spin-polarised): from 29 min (18 k-points) to 69 min (36 k-points) on 32 vCPUs (Intel Xeon), summing to 2.6 h.", "phono3py and FourPhonon, phonon Boltzmann transport with three-phonon scattering and randomly sampled four-phonon processes, after a fit of force constants to given forces (28 atoms, 245 three-phonon q-points): 4.5 min on 16 vCPUs (AMD EPYC).", "Together these used 314 vCPU-hours."]}}